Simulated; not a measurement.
{"formula": "BaMg6Ga2", "space_group": "P4/mmm", "property": "electric field gradients and quadrupole couplings", "method": {"name": "r²SCAN", "program": "dft", "known_error": "In our tests on 74 crystals, 83 quadrupole couplings of various elements lay typically 10% from the measured ones, and within 25% four times in five, though small ones can be far off."}, "notes": ["The gradients are for atoms at rest. Vzz is the tensor's principal value of largest size. A coupling is the size of eQVzz/h, for the isotope's tabulated quadrupole moment Q (Stone, IAEA, INDC(NDS)-0833, 2021). A site's number counts its element's sites in the structure's order."], "caution": "Some of these results are doubtful; see the notes after them.", "structure": {"cell": {"a": 4.722, "c": 9.84}, "sites": [["Ba", "1a", 0, 0, 0], ["Mg", "1b", 0, 0, 0.5], ["Mg", "1d", 0.5, 0.5, 0.5], ["Mg", "4i", 0, 0.5, 0.2886], ["Ga", "2h", 0.5, 0.5, 0.1341]], "relaxed_in": "r²SCAN", "starting_structure": "a calculated one from the Alexandria database"}, "values": {"sites": {"Ba": {"Vzz_1e21_V_per_m2": 5.26, "asymmetry": 0.0, "isotope": "137Ba", "quadrupole_coupling_size_MHz": 30.0, "highest_NQR_line_MHz": 15.0}, "Mg1": {"Vzz_1e21_V_per_m2": -0.29, "asymmetry": 0.0, "isotope": "25Mg", "quadrupole_coupling_size_MHz": 1.4, "highest_NQR_line_MHz": 0.42}, "Mg2": {"Vzz_1e21_V_per_m2": 0.36, "asymmetry": 0.0, "isotope": "25Mg", "quadrupole_coupling_size_MHz": 1.74, "highest_NQR_line_MHz": 0.521}, "Mg3": {"Vzz_1e21_V_per_m2": -0.94, "asymmetry": 0.45, "isotope": "25Mg", "quadrupole_coupling_size_MHz": 4.53, "highest_NQR_line_MHz": 1.31}, "Ga": {"Vzz_1e21_V_per_m2": 4.19, "asymmetry": 0.0, "Vzz_axis": "along c (towards a neighbouring Ga)", "isotope": "69Ga", "quadrupole_coupling_size_MHz": 17.3, "highest_NQR_line_MHz": 8.66}}}, "ground_state": {"method": "r²SCAN", "program": "dft", "energy_above_hull_meV_per_atom": 15, "magnetic_order": "none"}, "notes_on_the_results": {"notes": ["By Löwdin's projections, Ga's p orbital along the axis of Vzz holds 0.93 electrons, and the two across it 1.06 each on average. These counts move charge from anions to cations, so they compare only between sites with like neighbours, and to about 0.03 electron. In our tests an imbalance of under 0.2 electron followed the gradient poorly.", "At Ba, Mg1, Mg2 and Mg3, a coarser mesh of k-points may change the gradient by up to a quarter, or by 0.04 × 10²¹ V/m² where it is small."]}, "run_times": {"this_property": ["r²SCAN single point with electric field gradients, 2 runs (9 atoms): 7 s (968 k-points) and 11 s (1,728 k-points) on 16 vCPUs (AMD EPYC).", "r²SCAN single point (9 atoms, 432 k-points): 20 s on 4 vCPUs (AMD EPYC).", "Together these used 6.1 vCPU-minutes."]}}